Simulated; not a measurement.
{"formula": "K2ZnF4", "space_group": "I4/mmm", "property": "Seebeck coefficient against doping and temperature", "of": {"carriers": "electrons"}, "method": {"name": "Boltzmann equation at a constant relaxation time, on HSE06's bands with spin–orbit coupling, as our own script fitted them to its levels and r²SCAN's", "program": "The DFT code and BoltzTraP2 26.3.1", "known_error": "In our only tests with gaps over 1 eV in r²SCAN, on three oxides and TiCoSb, whose gaps reach 2.2 eV, it fell short of all 14 measured coefficients, typically by a third."}, "notes": ["BoltzTraP2 interpolated the bands from 138 k-points that symmetry leaves distinct, and misses further points near the edges by about 1 meV.", "Each mass is that of one parabolic band with as many electrons and the same conductivity or Seebeck coefficient.", "The values without an axis are for grains of all orientations side by side.", "While one sign of carrier conducts, the coefficient depends on how the relaxation time changes with energy, and not on its length. The second set of values has scattering in proportion to the density of states, which in doped crystals missed measurements by more, nearly always falling short, and sometimes had the wrong sign.", "The highest power factor is sought among the dopings of 10¹⁷ to 10²¹ per cm³ that give the coefficient the carriers' own sign, and leave the Fermi level within 0.5 eV of the gap.", "Doping only moves the Fermi level in the static crystal's bands, which is crude at 10²¹ per cm³. Phonon drag and polarons are left out, and whether the crystal can be so doped or so heated isn't calculated.", "The remaining notes are on the crystal's structure and ground state.", "The gap of a halide in r²SCAN is typically 25 to 35% too narrow, by our tests."], "caution": "Some of these results are doubtful; see the notes after them.", "structure": {"cell": {"a": 4.047, "c": 13.049}, "sites": [["K", "4e", 0, 0, 0.3549], ["Zn", "2a", 0, 0, 0], ["F", "4c", 0, 0.5, 0], ["F", "4e", 0, 0, 0.1548]], "relaxed_in": "r²SCAN", "starting_structure": "a measured one from the Crystallography Open Database"}, "values": {"net_doping_per_cm3": [1e+18, 1e+19, 1e+20, 1e+21], "seebeck_coefficient_microvolt_per_K": {"300 K": [-410, -218, -71, null], "600 K": [-499, -303, -128, null], "900 K": [-552, -355, -170, null]}, "seebeck_coefficient_with_scattering_by_density_of_states_microvolt_per_K": {"300 K": [-361, -176, -48, null], "600 K": [-452, -258, -93, null], "900 K": [-504, -308, -130, null]}, "seebeck_coefficient_by_axis_microvolt_per_K": {"a": {"300 K": [-410, -218, -71, null], "600 K": [-499, -304, -128, null], "900 K": [-552, -355, -170, null]}, "c": {"300 K": [-409, -218, -70, null], "600 K": [-498, -303, -127, null], "900 K": [-551, -354, -169, null]}}, "conductivity_over_relaxation_time_1e18_per_ohm_m_s": {"300 K": [0.054, 0.54, 5.2, null], "600 K": [0.053, 0.53, 5.2, null], "900 K": [0.052, 0.52, 5.1, null]}, "conductivity_over_relaxation_time_by_axis_1e18_per_ohm_m_s": {"a": {"300 K": [0.055, 0.55, 5.4, null], "600 K": [0.054, 0.54, 5.3, null], "900 K": [0.053, 0.53, 5.3, null]}, "c": {"300 K": [0.051, 0.51, 5.0, null], "600 K": [0.051, 0.5, 4.9, null], "900 K": [0.05, 0.49, 4.9, null]}}, "fermi_level_above_the_conduction_band_bottom_eV": {"300 K": [-0.06, 0.01, 0.15, null], "600 K": [-0.17, -0.04, 0.13, null], "900 K": [-0.3, -0.12, 0.1, null]}, "conductivity_mass_in_electron_masses": {"300 K": [0.52, 0.53, 0.54, null], "600 K": [0.53, 0.53, 0.54, null], "900 K": [0.54, 0.54, 0.55, null]}, "seebeck_mass_in_electron_masses": {"300 K": [0.52, 0.52, 0.52, null], "600 K": [0.52, 0.52, 0.53, null], "900 K": [0.52, 0.52, 0.53, null]}, "highest_power_factor_over_relaxation_time_1e10_W_per_m_K2_s": {"300 K": 3.0, "600 K": 8.5, "900 K": 15}, "doping_at_that_power_factor_per_cm3": {"300 K": 3e+19, "600 K": 9e+19, "900 K": 2e+20}, "seebeck_coefficient_at_that_power_factor_microvolt_per_K": {"300 K": -129, "600 K": -132, "900 K": -135}, "gap_of_these_bands_eV": 6.79}, "ground_state": {"method": "r²SCAN", "program": "dft", "energy_above_hull_meV_per_atom": 0, "magnetic_order": "none"}, "notes_on_the_results": {"notes": ["The bands are r²SCAN's, corrected by a fit to HSE06's own levels at 51 k-points. Near the edges the fit misses a point that is left out of it by about 3 meV, on average.", "The bands have a gap of 6.79 eV, against a gap of 5.10 eV in r²SCAN with spin–orbit coupling.", "Within 0.3 eV of their bottom, the conduction bands have minima at Γ (one valley).", "A null Seebeck coefficient at one doping is where the Fermi level would lie over 0.5 eV beyond the gap, which wasn't calculated."]}, "run_times": {"this_property": ["r²SCAN+SOC single point with band energies, 2 runs (7 atoms, 100 k-points): 9 s (bands at 48 k-points) and 12 s (bands at 94 k-points) on 16 vCPUs (Intel Xeon).", "r²SCAN+SOC single point with band energies, 4 runs (7 atoms, 100 k-points): from 12 s (bands at 3 k-points) to 19 s (bands at 16 k-points) on 4 vCPUs (Intel Xeon), summing to 64 s.", "Gaussian-process model of a hybrid's correction to the bands, 3 runs: 1 to 2 s each on 4 vCPUs (AMD EPYC), summing to 4 s.", "HSE06+SOC single point with band energies, 2 runs (7 atoms, 75 k-points, light settings): 48 s (bands at 17 k-points) and 56 s (bands at 22 k-points) on 16 vCPUs (Intel Xeon).", "BoltzTraP2, band interpolation and Boltzmann transport (7 atoms, 3 bands, 138 irreducible k-points): 5 s on 4 vCPUs (AMD EPYC).", "BoltzTraP2, band interpolation and search for valleys (7 atoms, 3 bands, 138 irreducible k-points): 4 s on 4 vCPUs (AMD EPYC).", "Together these used 38 vCPU-minutes."]}}